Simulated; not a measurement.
{"material": "amorphous Al₂O₃", "defect": "I in place of O", "method": "These results are calculated by density functional theory, in the hybrid HSE06 unless a key names another functional. The film is modelled by 6 periodic cells, with no surface, which were chosen from 8 for a low energy and a wide gap. First the learned potential PET-MAD-S 1.6 quenched them from the melt at about 60 K/ps, with springs to keep hot anions from pairing. r²SCAN then aged each by keeping whichever of over 100 local disturbances lowered it, and r²SCAN+rVV10 relaxed it to zero stress. Plain r²SCAN then relaxed its atoms once more. Each site is a random O atom of a cell. The film only relaxes about the defect, and isn't melted or annealed with it, so an impurity that was there during growth may be bonded otherwise. Our plane-wave PAW DFT code relaxed each charge at fixed volume and spin, first in r²SCAN (500 eV) from distorted starts and from the neighbouring charges' structures, and then in HSE06 (450 eV) from the best of those, at the k-point (¼, ¼, ¼), with Γ too for the band edges. Spin–orbit coupling and zero-point motion are left out. Charged cells have Kumagai and Oba's correction, and vertical levels that of Gake et al., both in our own code, with the film's dielectric constants from perturbation theory in r²SCAN, at Γ in one to three of its cells.", "known_error": "In our tests, mostly on vacancies, H and main-group guests in oxides and nitrides, a site's thermodynamic level in HSE06 moved by 0.05 eV in VASP at the same structures (root mean square), by 0.2 in a cell four times as large, and by 0.2 with 60% more starts, which moved a mean of six sites by 0.1. Most hardly moved, and a few by 1 eV or more. Those starts moved HSE06's vertical levels by 0.4 eV, and formation energies in both HSE06 and r²SCAN by 0.2, apart from two sites in Si₃N₄. Where we compared them, HSE06's gaps of such cells lay from about 1.5 eV under measured ones (SiO₂ and AlN) to about 1 over (Nb₂O₅), so whether a level near an edge is in a real film's gap isn't settled.", "check_against_measurements": "In HSE06, eleven vertical levels in amorphous oxides were 0.9 eV from measured absorption, photoemission and detrapping energies (root mean square), which misses our bar of 0.6, though an absorption also has the attraction that these leave out. The error in a change was 1.2 eV, against 2.1 for predicting none. HSE06's thermodynamic levels in two silicate glasses failed against redox potentials in melts: under 80% of pairs were in order, and changes were worse than predicting none. A melt compensates each charge and these cells don't, and the errors follow the defect's charge, by about 1 eV for each unit.", "definitions": "A level is the Fermi level at which two relaxed charges are equal in energy, whatever barrier lies between them. A vertical level keeps the atoms of its first charge, and has no attraction between electron and hole. Each method's edges are its own highest filled and lowest empty levels of the same cell with nothing added. They can be tail states, and they and the film's own traps can lie on the miscoordinated atoms that a fast quench leaves. U is the level at which a charge gains an electron less that at which it loses one. It is given only at sites where every carrier is on or beside the defect, so its mean needn't be the difference of the mean levels. A carrier counts as spread if under about half of it lies in a sphere of 15 atoms' volume. So small a cell can't hold a shallow, hydrogen-like state. A state with no unpaired electron is spin-restricted. Each method has its own state of each charge, which is the lowest that it found, except that one with a spread carrier has to be 0.7 eV lower to count, and one with a carrier trapped elsewhere 0.5 eV. Charges that weren't tried can be lower, as the film itself can trap further carriers. A bond is any contact within 0.45 Å of the covalent radii's sum that no third atom bridges at over 80°. Formation energies have the Fermi level at the method's own valence edge, and exchange atoms with solid I₂ and O₂ molecules. They leave out what the glass itself gained, where undoing the defect shows a gain. An atom's spin or share is that in its Voronoi cell.", "charges_tried": ["+1", "0", "−1"], "site": "1 of 6", "place_angstrom": [5.61, 1.81, 5.51], "bonds_of_the_O_that_was_there_in_r2scan": "Al at 1.80, Al at 1.82, Al at 1.88 Å", "the_host_cells_atoms_by_number_of_bonds_in_r2scan": {"Al": {"4": 16, "5": 25, "6": 3}, "O": {"3": 57, "4": 9}}, "structure_before_relaxing_made_from_the_r2scan_host": {"lattice_angstrom": [[10.449, 0.259, -0.019], [0.262, 10.756, 0.165], [-0.018, 0.166, 10.526]], "positions_angstrom": {"Al1": [6.58, 10.98, 6.12], "Al2": [1.52, 3.31, 2.31], "Al3": [10.37, 10.93, 10.51], "Al4": [8.77, 9.14, 6.63], "Al5": [0.96, 8.06, 4.69], "Al6": [7.98, 6.15, 5.68], "Al7": [7.41, 5.79, 0.95], "Al8": [1.61, 1.05, 4.25], "Al9": [8.69, 9.91, 3.99], "Al10": [6.87, 8.11, 9.58], "Al11": [3.22, 6.97, 6.41], "Al12": [0.59, 3.12, 9.96], "Al13": [7.49, 10.69, 8.89], "Al14": [1.97, 8.17, 0.34], "Al15": [7.81, 3.78, 6.49], "Al16": [9.69, 1.61, 2.25], "Al17": [3.84, 7.44, 8.91], "Al18": [6.01, 8.2, 6.85], "Al19": [8.77, 5.45, 8.91], "Al20": [4.64, 2.1, 4.0], "Al21": [2.36, 0.94, 8.54], "Al22": [9.95, 7.95, 9.27], "Al23": [9.3, 7.01, 3.03], "Al24": [0.28, 5.63, 0.72], "Al25": [6.92, 1.86, 1.5], "Al26": [3.53, 3.02, 10.41], "Al27": [8.29, 2.46, 8.82], "Al28": [2.07, 0.73, 1.0], "Al29": [0.48, 2.52, 6.94], "Al30": [1.43, 8.69, 7.69], "Al31": [2.34, 6.33, 3.1], "Al32": [4.79, 7.46, 1.51], "Al33": [3.37, 9.71, 3.6], "Al34": [5.03, 2.28, 7.23], "Al35": [3.55, 10.23, 6.75], "Al36": [7.92, 4.07, 3.42], "Al37": [2.69, 4.0, 5.0], "Al38": [4.94, 5.2, 5.42], "Al39": [5.03, 4.35, 2.28], "Al40": [3.0, 4.25, 7.91], "Al41": [9.11, 1.53, 5.36], "Al42": [6.05, 3.78, 9.64], "Al43": [5.94, 10.16, 3.1], "Al44": [8.3, 9.64, 1.15], "O45": [1.94, 4.58, 3.37], "O46": [7.37, 9.26, 7.85], "O47": [2.87, 2.28, 4.47], "O48": [8.24, 3.07, 4.85], "O49": [7.26, 5.09, 9.97], "O50": [0.45, 1.38, 5.6], "O51": [5.01, 6.96, 5.99], "O52": [10.07, 8.86, 7.75], "O53": [2.48, 8.13, 3.67], "O54": [6.75, 4.95, 2.36], "O55": [8.8, 0.74, 9.12], "O56": [8.7, 5.3, 7.07], "O57": [3.09, 5.77, 5.11], "O58": [8.58, 5.74, 4.06], "O59": [0.42, 1.44, 0.49], "O60": [3.13, 1.2, 10.1], "O61": [4.38, 0.35, 3.52], "O62": [6.9, 3.4, 7.97], "O63": [2.2, 10.81, 2.81], "O64": [1.96, 10.34, 7.85], "O65": [0.55, 2.14, 3.14], "O66": [9.4, 3.76, 9.33], "O67": [7.03, 10.84, 1.94], "O68": [7.63, 7.79, 6.01], "O69": [8.44, 10.92, 6.26], "O70": [6.68, 4.94, 5.61], "O71": [0.93, 1.95, 8.52], "O72": [2.21, 3.86, 9.5], "O73": [0.57, 3.97, 1.0], "O74": [9.1, 6.2, 1.45], "O75": [1.55, 7.63, 6.25], "O76": [3.39, 8.48, 7.52], "O77": [3.28, 6.01, 8.01], "O78": [5.64, 2.51, 2.51], "O79": [9.16, 0.23, 1.28], "O80": [1.66, 3.81, 6.61], "O81": [7.11, 9.7, 10.31], "O82": [8.29, 7.22, 9.16], "O83": [4.59, 4.06, 4.02], "O84": [6.38, 7.2, 0.72], "O85": [4.09, 6.06, 2.31], "O86": [1.51, 6.75, 1.33], "O87": [4.86, 3.98, 0.5], "O88": [5.26, 9.76, 6.36], "O89": [4.51, 3.19, 8.81], "O90": [9.11, 2.58, 7.05], "O91": [0.46, 6.75, 3.66], "O92": [5.56, 7.6, 8.55], "O93": [9.7, 9.16, 10.57], "O94": [8.35, 2.8, 2.16], "O95": [4.81, 8.87, 2.59], "O96": [3.57, 1.15, 7.28], "O97": [8.56, 8.64, 2.68], "O98": [4.19, 3.9, 6.51], "O99": [6.98, 2.36, 10.28], "O100": [3.71, 7.99, 10.61], "O101": [1.62, 10.07, 10.91], "O102": [6.21, 0.95, 7.76], "O103": [2.65, 10.26, 5.2], "O104": [9.19, 0.72, 3.74], "O105": [2.79, 2.45, 1.48], "O106": [7.01, 10.05, 4.48], "O107": [9.82, 9.03, 5.05], "O108": [10.35, 6.18, 9.54], "O109": [1.44, 7.9, 9.27], "I110": [5.61, 1.81, 5.51]}}, "gap_in_hse06_ev": 5.67, "gap_in_r2scan_ev": 4.57, "levels": [{"charges": "+1/0", "above_valence_edge_in_hse06_ev": 5.53, "below_conduction_edge_in_hse06_ev": 0.14, "above_valence_edge_in_r2scan_ev": 4.64, "notes_on_hse06": ["Here a carrier lies mainly on the film's atoms beyond the defect's first neighbours at charge 0, in a trap that the film has anyway or that the defect made."]}, {"charges": "0/−1", "above_valence_edge_in_hse06_ev": 5.18, "below_conduction_edge_in_hse06_ev": 0.49, "above_valence_edge_in_r2scan_ev": 4.42, "notes_on_hse06": ["Here a carrier lies mainly on the film's atoms beyond the defect's first neighbours at charge 0 and −1, in a trap that the film has anyway or that the defect made."]}, {"charges": "+1/−1", "above_valence_edge_in_hse06_ev": 5.36, "below_conduction_edge_in_hse06_ev": 0.31, "above_valence_edge_in_r2scan_ev": 4.53, "notes_on_hse06": ["Here a carrier lies mainly on the film's atoms beyond the defect's first neighbours at charge −1, in a trap that the film has anyway or that the defect made."]}], "states_in_hse06": [{"charge": "+1", "unpaired_electrons": 0, "lowest_of_the_charges_tried_at_fermi_levels": "below 5.36 eV", "formation_energy_in_r2scan_ev": 4.5, "correction_included_in_hse06_ev": 0.47, "bonds_of_the_added_I": "Al at 2.50, Al at 2.66, Al at 2.72, Al at 2.93 Å", "unpaired_electrons_tried_in_either_method": [0], "starts": {"HSE06": 1, "r²SCAN": 7}, "largest_force_ev_per_angstrom": 0.023, "relaxed_positions_of_atoms_that_moved_over_0.15_angstrom": {"Al1": [6.75, 10.61, 6.39], "Al16": [9.56, 1.63, 2.32], "Al20": [4.06, 2.15, 3.16], "Al34": [5.08, 2.31, 7.46], "Al39": [5.0, 4.5, 2.19], "O46": [7.38, 9.38, 7.74], "O47": [2.73, 2.29, 4.36], "O48": [8.66, 3.29, 4.86], "O61": [4.27, 0.38, 3.23], "O69": [8.57, 10.8, 6.21], "O70": [6.71, 4.88, 5.43], "O78": [5.42, 2.58, 2.09], "O83": [4.45, 4.06, 3.86], "O87": [4.79, 4.26, 0.4], "O94": [8.22, 2.81, 2.25], "O105": [2.86, 2.49, 1.66], "O106": [6.96, 9.85, 4.5], "I110": [6.05, 1.99, 5.0]}}, {"charge": "0", "unpaired_electrons": 1, "carriers": "some trapped elsewhere in the film", "formation_energy_in_r2scan_ev": 9.14, "bonds_of_the_added_I": "Al at 2.49, Al at 2.70, Al at 2.70, Al at 3.00 Å", "atoms_with_most_spin": [{"atom": "Al14", "spin": 0.36, "from_the_added_atom_angstrom": 7.7, "bonds": "O at 1.77, O at 1.84, O at 1.86, O at 1.91 Å"}, {"atom": "Al33", "spin": 0.1, "from_the_added_atom_angstrom": 4.7, "bonds": "O at 1.81, O at 1.84, O at 1.88, O at 1.92, O at 1.95 Å"}], "unpaired_electrons_tried_in_either_method": [1], "starts": {"HSE06": 4, "r²SCAN": 11}, "largest_force_ev_per_angstrom": 0.041, "relaxed_positions_of_atoms_that_moved_over_0.15_angstrom": {"Al1": [6.74, 10.6, 6.36], "Al14": [2.09, 8.3, 0.4], "Al20": [4.07, 2.14, 3.12], "Al21": [2.29, 0.73, 8.72], "Al31": [2.26, 6.37, 2.94], "Al33": [3.27, 9.62, 3.42], "Al34": [4.96, 2.21, 7.47], "Al39": [5.01, 4.5, 2.19], "O46": [7.38, 9.4, 7.72], "O47": [2.75, 2.26, 4.35], "O48": [8.62, 3.27, 4.86], "O53": [2.5, 8.02, 3.79], "O57": [3.1, 5.59, 5.28], "O60": [3.14, 1.29, 10.22], "O61": [4.21, 0.35, 3.08], "O63": [1.97, 10.77, 2.78], "O69": [8.58, 10.8, 6.16], "O78": [5.45, 2.58, 2.08], "O79": [9.07, 0.36, 1.18], "O83": [4.46, 4.05, 3.86], "O87": [4.81, 4.24, 0.39], "O89": [4.58, 3.12, 8.93], "O95": [4.87, 8.76, 2.71], "O96": [3.58, 1.04, 7.44], "O98": [4.24, 3.75, 6.59], "O101": [1.63, 10.28, 10.5], "O105": [2.87, 2.54, 1.67], "O106": [6.96, 9.86, 4.51], "I110": [6.01, 1.97, 4.99]}}, {"charge": "−1", "unpaired_electrons": 0, "carriers": "some trapped elsewhere in the film", "lowest_of_the_charges_tried_at_fermi_levels": "above 5.36 eV", "formation_energy_in_r2scan_ev": 13.56, "correction_included_in_hse06_ev": 0.15, "bonds_of_the_added_I": "Al at 2.48, Al at 2.68, Al at 2.74, Al at 3.04 Å", "trapped_pairs": [{"what": "a pair of electrons", "mainly_on": [{"atom": "Al14", "share": 0.29, "from_the_added_atom_angstrom": 7.6, "bonds": "O at 1.81, O at 1.85, O at 1.88, O at 2.12 Å"}, {"atom": "Al28", "share": 0.17, "from_the_added_atom_angstrom": 6.0, "bonds": "O at 1.80, O at 1.80, O at 1.84, O at 2.00 Å"}, {"atom": "Al33", "share": 0.1, "from_the_added_atom_angstrom": 4.7, "bonds": "O at 1.82, O at 1.88, O at 1.93, O at 1.94, O at 2.00 Å"}]}], "other_minima": [{"uncorrected_energy_over_this_in_hse06_ev": 0.99, "unpaired_electrons": 2}], "unpaired_electrons_tried_in_either_method": [0, 2], "starts": {"HSE06": 2, "r²SCAN": 19}, "largest_force_ev_per_angstrom": 0.018, "relaxed_positions_of_atoms_that_moved_over_0.15_angstrom": {"Al1": [6.73, 10.6, 6.33], "Al3": [10.23, 11.01, 10.38], "Al14": [2.15, 8.34, 0.43], "Al20": [4.1, 2.13, 3.08], "Al21": [2.2, 0.68, 8.72], "Al28": [1.97, 0.22, 0.92], "Al31": [2.26, 6.4, 2.9], "Al33": [3.2, 9.62, 3.27], "Al34": [4.92, 2.16, 7.58], "Al37": [2.55, 3.98, 4.87], "Al38": [4.89, 5.04, 5.51], "Al39": [5.0, 4.48, 2.19], "Al40": [2.83, 4.29, 7.79], "O45": [1.84, 4.69, 3.37], "O46": [7.39, 9.4, 7.69], "O47": [2.77, 2.29, 4.32], "O48": [8.56, 3.27, 4.86], "O53": [2.51, 8.01, 3.78], "O57": [3.09, 5.54, 5.41], "O60": [3.01, 1.28, 10.29], "O61": [4.16, 0.35, 2.97], "O63": [1.83, 10.82, 2.82], "O64": [1.92, 10.31, 7.59], "O65": [0.49, 2.27, 3.17], "O69": [8.57, 10.81, 6.12], "O78": [5.55, 2.58, 2.13], "O79": [9.01, 0.39, 1.14], "O83": [4.48, 4.11, 3.93], "O87": [4.9, 4.28, 0.38], "O89": [4.77, 2.83, 9.16], "O95": [4.9, 8.73, 2.72], "O96": [3.56, 0.99, 7.49], "O98": [4.27, 3.76, 6.8], "O99": [7.17, 2.41, 10.31], "O100": [3.84, 7.92, 10.55], "O101": [1.48, 10.34, 10.13], "O103": [2.78, 10.29, 5.04], "O105": [3.06, 2.83, 1.71], "O106": [6.94, 9.88, 4.5], "I110": [5.93, 1.98, 5.03]}}]}